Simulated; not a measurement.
{"formula": "VSi2", "space_group": "P6_422", "property": "sound speeds, the Debye temperature, and rough estimates of the thermal conductivity", "method": {"name": "Christoffel's equation for sound, starting from the crystal as relaxed in vdW-DF-cx", "program": "VASP 6.6.1", "run_in": "vdW-DF-cx", "by_quantity": ["Debye temperature, longitudinal speed of sound, transverse speed of sound: vdW-DF-cx, from the elastic constants"], "in_general": "The elastic constants, from strained cells in the ground state's own method, give the speeds and the Debye temperature. Cahill's model gives the conductivity of a glass, and Slack's formula a rough one for the crystal, with no scattering calculated and the anharmonicity guessed from Poisson's ratio. In our test on 51 measured crystals, with r²SCAN's elastic constants, Slack's was typically off by a factor of 2.6, either way. The ground state's own program gives the stresses. Our own scripts fit the elastic constants to them, and apply the published formulas."}, "structure": {"cell": {"a": 4.541, "c": 6.344}, "sites": [["V", "3c", 0.5, 0, 0], ["Si", "6i", 0.1632, 0.3264, 0]], "relaxed_in": "vdW-DF-cx", "starting_structure": "a measured one from the Crystallography Open Database"}, "values": {"longitudinal_sound_speed_of_a_polycrystal_in_km/s": 9.03, "shear_sound_speed_of_a_polycrystal_in_km/s": 5.68, "Debye_mean_of_the_sound_speeds_in_km/s": 6.25, "highest_sound_speed_in_any_direction_in_km/s": 9.75, "lowest_sound_speed_in_any_direction_in_km/s": 5.38, "acoustic_impedance_of_a_polycrystal_in_MRayl": 42.5, "Debye_temperature_from_the_elastic_constants_in_K": 800, "least_lattice_thermal_conductivity_at_300_K_by_Cahill's_model_in_W/(m_K)": 1.48, "lattice_thermal_conductivity_at_300_K_by_Slack's_formula_in_W/(m_K)": null}, "notes_on_the_results": {"notes": ["Sound, from the elastic constants by VASP's vdW-DF-cx: in a polycrystal 9.03 km/s lengthwise and 5.68 in shear, from a bulk modulus of 181 GPa, a shear modulus of 152 GPa and a density of 4.71 g/cm³. Its acoustic impedance is 42.5 MRayl.", "The three waves' speeds in km/s are 8.99, 5.84 and 5.38 along a; 9.75, 5.38 and 5.38 along c. Over all directions they range from 5.38 to 9.75.", "Debye temperature: 800 K, from a mean speed of 6.25 km/s, which is over the single crystal's directions and weights the slowest waves most.", "Cahill's model gives 1.48 W/(m K) at 300 K for the conductivity that its lattice would have as a glass, which is roughly the least that it could have.", "In vdW-DF-cx it is a metal, whose electrons carry and scatter heat, so Slack's estimate is left out."]}, "run_times": {"this_calculation": ["The learned potential PET-OMat, finite-difference Hessian to precondition DFT's relaxation, 4 runs (9 atoms): 10 to 11 s each on 4 vCPUs (AMD EPYC), summing to 41 s.", "VASP, vdW-DF-cx relaxation in a fixed cell for the elastic constants, 4 runs (9 atoms, 1,521 k-points): from 2.9 min (2 steps) to 14 min (3 steps) on 16 vCPUs (AMD EPYC), summing to 33 min.", "Together these used 8.8 vCPU-hours."]}}